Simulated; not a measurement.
{"formula": "C8H7BF3K", "space_group": "Pca2_1", "property": "relaxed structure and formation energy", "method": {"name": "r²SCAN+rVV10", "program": "dft", "known_error": "On molecular and organic crystals with hydrogen in our tests, none with a Hubbard U, it put 14 formation energies 0.1 eV per atom below their measured enthalpies, and made volumes 5% too small, on average. Its competing phases and elements may have used any of our builds. Put on one zero, their energies agreed within 0.13 meV per atom in nine of ten, but about one magnetic run in fifty ended in another state."}, "notes": ["The hull is built from a list of measured and predicted phases of these elements, in the same method. Most of those were relaxed by a learned potential and then loosely by DFT, which in a few left the potential's cell as it was.", "The formation energy leaves out zero-point energy, which matters with so much hydrogen.", "An organic compound can lie far above the hull and still keep, since its bonds change only over high barriers.", "The groups are judged by their atoms' distances, and leave out bonds to metals.", "A label such as C1 counts that element's sites, in the structure's order.", "Our list of phases has no other structure of this formula, so none was compared.", "The gap in r²SCAN+rVV10 is typically 20 to 30% too narrow, by our tests."], "structure": {"cell": {"a": 6.95, "b": 18.627, "c": 7.01}, "sites": [["K", "4a", 0.0643, 0.0756, -0.0245], ["B", "4a", 0.0318, 0.8967, -0.0155], ["C", "4a", 0.0025, 0.5557, 0.3133], ["C", "4a", 0.0167, 0.3052, 0.6608], ["C", "4a", 0.0334, 0.2345, 0.5715], ["C", "4a", 0.0766, 0.8241, 0.0951], ["C", "4a", 0.1206, 0.6775, 0.3003], ["C", "4a", 0.1298, 0.6086, 0.3754], ["C", "4a", 0.135, 0.4277, 0.6762], ["C", "4a", 0.1445, 0.3589, 0.6012], ["H", "4a", 0.01, 0.5019, 0.3722], ["H", "4a", 0.151, 0.2313, 0.4687], ["H", "4a", 0.1967, 0.8214, 0.1955], ["H", "4a", 0.221, 0.718, 0.3501], ["H", "4a", 0.236, 0.4682, 0.6285], ["H", "4a", 0.2367, 0.5964, 0.4835], ["H", "4a", 0.252, 0.3461, 0.4943], ["F", "4a", 0.061, 0.0507, 0.6054], ["F", "4a", 0.0986, 0.1143, 0.33], ["F", "4a", 0.1956, 0.9322, 0.9081]], "relaxed_in": "r²SCAN+rVV10", "before_relaxation": {"source": "a measured one from the Crystallography Open Database", "space_group": "Pca2_1", "cell": {"a": 7.027, "b": 18.975, "c": 7.116}, "sites": [["K", "4a", 0.0683, 0.0729, 0], ["B", "4a", 0.0347, 0.8959, 0.009], ["C", "4a", 0.0045, 0.5579, 0.3084], ["C", "4a", 0.0153, 0.3052, 0.6601], ["C", "4a", 0.0309, 0.2346, 0.5761], ["C", "4a", 0.0722, 0.8228, 0.1098], ["C", "4a", 0.1188, 0.6771, 0.2999], ["C", "4a", 0.1284, 0.6095, 0.3712], ["C", "4a", 0.1309, 0.4257, 0.6716], ["C", "4a", 0.1393, 0.3583, 0.5983], ["H", "4a", 0.0115, 0.5115, 0.3582], ["H", "4a", 0.1285, 0.2292, 0.4848], ["H", "4a", 0.173, 0.8198, 0.1985], ["H", "4a", 0.2036, 0.7121, 0.3455], ["H", "4a", 0.2171, 0.4608, 0.6289], ["H", "4a", 0.2207, 0.5983, 0.4641], ["H", "4a", 0.2308, 0.3477, 0.5042], ["F", "4a", 0.0553, 0.0532, 0.6305], ["F", "4a", 0.0923, 0.1105, 0.3531], ["F", "4a", 0.2002, 0.9303, 0.9392]]}}, "values": {"formation_energy_eV_per_atom": -0.732, "energy_above_hull_meV_per_atom": 142, "cohesive_energy_eV_per_atom": 5.13, "band_gap_eV": 3.38, "gap_is_direct": true, "least_direct_gap_eV": 3.38, "density_g_per_cm3": 1.54, "volume_Å3_per_atom": 11.34, "magnetic_order": "none", "covalent_groups_of_non_metals_per_formula_unit": {"C8H7BF3": 1}, "dimensions_of_bonding": 2, "is_polar": true, "nearest_neighbours_Å": {"C–H": 1.08, "C–C": 1.34, "B–F": 1.42, "K–F": 2.6}, "neighbours": {"K": "7 F at 2.60 to 2.86 Å", "B": "3 F (1 at 1.42, 1 at 1.43 and 1 at 1.45 Å) and 1 C at 1.59 Å", "C1, C3, C5, C6, C7 and C8": "1 H at 1.08 to 1.09 Å and 2 C at 1.34 to 1.46 Å (C–C–C 120 to 129°)", "C2": "3 C (2 at 1.40 and 1 at 1.46 Å)", "C4": "1 H at 1.09 Å, 1 C at 1.34 Å and 1 B at 1.59 Å (C–C–B 121°)", "H1, H2, H3, H4, H5, H6 and H7": "1 C at 1.08 to 1.09 Å", "F1": "1 B at 1.45 Å and 3 K (1 at 2.64, 1 at 2.67 and 1 at 2.80 Å)", "F2 and F3": "1 B at 1.42 to 1.43 Å and 2 K at 2.60 to 2.86 Å"}, "lowest_mixture_of_other_formulas": [{"formula": "CH4", "space_group": "I-43m", "share_of_atoms": 0.418, "formation_energy_eV_per_atom": -0.258, "structure_is_from": "the Materials Project"}, {"formula": "C", "share_of_atoms": 0.316}, {"formula": "KBF4", "space_group": "Pnma", "share_of_atoms": 0.205, "formation_energy_eV_per_atom": -3.286, "structure_is_from": "the Materials Project"}, {"formula": "K2B12H12", "space_group": "Fm-3", "share_of_atoms": 0.034, "formation_energy_eV_per_atom": -0.398, "structure_is_from": "the Materials Project"}, {"formula": "KF", "space_group": "Fm-3m", "share_of_atoms": 0.026, "formation_energy_eV_per_atom": -2.967, "structure_is_from": "the Materials Project"}], "energy_above_that_mixture_meV_per_atom": 142}, "measured": ["Measured at 100 K: a = 7.027 Å, b = 18.975 Å and c = 7.116 Å (Thadani et al., Acta Crystallographica E, 2001; COD 2200418). The relaxed volume is 4.4% smaller. In the measured cell, the relaxed fractional coordinates put every atom but H within 0.16 Å of its measured place, and every H within 0.25 Å. A measured place of H is often rough, above all where it was found with X-rays, which hardly see H and put it too near the atom that it is bonded to."], "notes_on_the_results": {"notes": ["DFT reaches this structure both by itself and after a learned potential has taken the relaxation's first steps. No distortion of lower symmetry was looked for, except any that an order of spins or orbitals brings, so the crystal may be unstable against one.", "The strongest bonds, judged by their lengths, form layers, and the shortest contact between those is H–H at 2.47 Å. Between atoms other than H it is C–C at 3.60 Å.", "The formation energy is relative to bcc K, α-rhombohedral B, graphite, H₂ molecules and F₂ molecules.", "No moments survive from a start with parallel spins.", "The band gap is direct, at Γ. The conduction bands are as low at the zone-boundary point k = (0, 0.5, 0), to within 0.01 eV. Here k is in the reciprocal axes of the conventional cell."]}, "run_times": {"relaxation_and_ground_state": ["The learned potential PET-MAD, first guess at the structure, which DFT may not use (80 atoms): 39 s on 4 vCPUs (AMD EPYC).", "r²SCAN+rVV10 single point, 2 runs (80 atoms, 12 k-points, spin-polarised): 21 to 24 s each on 16 vCPUs (AMD EPYC).", "r²SCAN+rVV10 relaxation, 4 runs (80 atoms): from 24 s (8 k-points, 9 steps) to 51 s (12 k-points, 12 steps) on 16 vCPUs (AMD EPYC), summing to 2.3 min.", "r²SCAN+rVV10 single point with band energies, 2 runs (80 atoms, 12 k-points): 16 s (bands at 8 k-points) and 22 s (bands at 33 k-points) on 16 vCPUs (AMD EPYC).", "Together these used 61 vCPU-minutes."]}}